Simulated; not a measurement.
{"formula": "AuSn2S", "space_group": "R-3m", "property": "optical response and colour of a metal", "method": {"name": "r²SCAN", "program": "dft", "known_error": "In our tests on 21 metals, its reflectance near 633 nm missed the measured one by 4 percentage points in the median, but by 19 to 28 in copper, TiN and AuAl₂, and in an earlier test by 38 in VN."}, "notes": ["The spectrum is that of independent particles, without local fields or spin–orbit coupling. The free electrons' damping isn't calculated, but taken as 0.1 eV. The transitions between bands are smeared by 0.1 eV, and their lifetimes, which would smooth peaks and dips, are left out.", "A reflectance is a flat surface's at normal incidence, and the colour is that of its mirror reflection in daylight. They and ε are means over polarisations. The film is free-standing and has that mean ε, and the sunlight is AM1.5G. The sphere is far smaller than the wavelength, and a value for a range is a mean over photon energy. The dip is the lowest clear local minimum from 390 to 750 nm, and its place is only rough.", "r²SCAN puts the filled d bands of Au too high, so any transitions from them begin too low, in a true metal by some tenths of an eV.", "The lowest plasmon is taken as the first energy at which ε₁ rises through zero with an ε₂ under 2, or under 5 if that zero is sharp. The strongest peak of energy loss can lie far higher. Over 8 eV ε₁ often grazes zero, so the plasmon can be many eV wide, and another zero could have counted. Its energy hasn't been tested against measurement."], "structure": {"cell": {"a": 3.834, "c": 21.564}, "sites": [["Au", "3a", 0, 0, 0], ["Sn", "6c", 0, 0, 0.2509], ["S", "3b", 0, 0, 0.5]], "relaxed_in": "r²SCAN", "starting_structure": "a calculated one from the Alexandria database"}, "values": {"unscreened_plasma_energy_of_free_electrons_eV": 6.32, "least_unscreened_plasma_energy_over_polarisations_eV": 6.17, "polarisation_of_plasmon_and_onset": "none, as they are those of the mean ε", "lowest_plasmon_eV": 11.88, "interband_onset_eV": null, "reflectance_percent": {"450 nm": 69, "550 nm": 64, "633 nm": 65, "650 nm": 65}, "permittivity_at_633_nm": {"ε1": -8.2, "ε2": 27}, "dip_in_reflectance": {"wavelength_nm": 560, "reflectance_percent": 63}, "interband_ε2": {"0.5 eV": 42, "0.75 eV": 39, "1 eV": 41, "1.25 eV": 37, "1.5 eV": 28, "2 eV": 27, "3 eV": 13, "5 eV": 4.9}, "plasmonic_quality_−ε1/ε2_at_633_nm": 0.3, "colour_CIELAB": {"L*": 85, "a*": 0, "b*": -4, "C*": 4}, "sunlight_absorbed_by_an_opaque_piece_percent": 31, "daylight_through_a_10_nm_film_percent": 15, "width_of_hyperbolic_range_eV": 0.0, "absorption_of_a_small_sphere_in_water_um2_per_um3": {"400 to 700 nm": 11, "700 to 1350 nm": 3.9}, "mean_interband_ε2_from_800_to_2500_nm": 38}, "ground_state": {"method": "r²SCAN", "program": "dft", "energy_above_hull_meV_per_atom": 102, "magnetic_order": "none"}, "notes_on_the_results": {"notes": ["The free electrons' plasma energy is 6.32 eV (6.2 across c and 6.6 along c). With the transitions between bands, the lowest plasmon lies at 11.88 eV, where the mean ε₁ rises through zero and ε₂, with the free electrons' part, is 1.3.", "The mean ε₂ of the transitions between bands is already over 1 at 0.3 eV, the lowest energy that is looked at, so no onset is given. A clear window, in which it stays under 1 just above the plasmon, is looked for only where the plasmon lies under 5 eV.", "The absorption of a small sphere of it in water has no strong, clear peak between 0.5 and 5 eV, but rises to 109 μm² per μm³ by 5 eV. The sphere's plasmon needs ε₁ near −3.5 and a small ε₂."]}, "run_times": {"this_property": ["r²SCAN single point with independent-particle optics (4 atoms, 722 k-points, 361-point k-mesh for the optics, 55 bands, k·p interpolation between the k-points): 31 s on 4 vCPUs (AMD EPYC)."]}}